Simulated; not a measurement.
{"formula": "GdBi2O4Cl", "space_group": "P4/mmm", "property": "phonon spectrum", "method": {"name": "harmonic phonons by finite displacements in r²SCAN", "program": "The DFT code for the forces and phonopy 4.13 for the interpolation, with our own scripts for the force constants and sums", "known_error": "In our tests of r²SCAN on magnetic insulators, mostly with a U, the highest optical frequency at Γ, without any longitudinal shift, was typically 1% from the measured one and at worst 35% (17 crystals), and the entropy, which lacks the spins' part, up to 22% too low (4)."}, "notes": ["The force constants are from frozen waves at 7 distinct wavevectors, on a superlattice that is at least 10 Å across.", "The LO–TO splitting is from Born charges and ε∞ found by perturbation theory with PBEsol, on the crystal as relaxed in PBEsol, so the longitudinal modes and the highest frequency are less sure than the rest.", "The sums over the modes are given whether or not the crystal survives to each temperature, and leave out anharmonicity, thermal expansion and the spins' part.", "An instability between the calculated wavevectors could be missed, as could a weak one to a uniform strain.", "The Debye temperature is that of a Debye spectrum with the same mean frequency, and can lie far from the usual one, which rests on the sound waves.", "The dispersion's lines are in the reciprocal axes of the conventional cell, and run from Γ up to the wave that doubles the primitive cell. A point with * is interpolated, which is least sure for the lowest branches, and can make a real mode imaginary. At ζ = 0 the longitudinal modes have their shift for that direction.", "The vibrations are calculated without spin–orbit coupling, which can shift them with such heavy atoms.", "The remaining notes are on the crystal's structure and ground state.", "The gap in r²SCAN is typically 20 to 30% too narrow, by our tests.", "With spin–orbit coupling a gap in r²SCAN is usually too narrow, so it needn't be nearer the real one than the gap without.", "r²SCAN can choose the wrong magnetic order, or give one to a crystal that really has none."], "values": {"has_imaginary_modes": false, "highest_frequency_cm-1": 580, "optical_frequencies_at_gamma_cm-1": [56, 56, 88, 88, 107, 108, 108, 123, 199, 272, 272, 277, 277, 315, 419, 426, 455, 455, 460, 460, 540], "frequencies_at_zone_boundary_cm-1": {"Z": [20, 20, 43, 55, 55, 88, 88, 106, 106, 106, 167, 198, 272, 272, 278, 278, 315, 419, 455, 455, 460, 460, 529, 539], "X": [66, 68, 73, 92, 101, 101, 106, 108, 123, 147, 171, 175, 251, 371, 376, 385, 390, 394, 403, 414, 436, 486, 497, 513], "R": [67, 68, 81, 87, 103, 103, 104, 105, 122, 138, 174, 175, 252, 371, 378, 386, 391, 394, 403, 413, 436, 492, 496, 508], "M": [98, 98, 110, 114, 118, 126, 126, 130, 137, 137, 186, 186, 204, 215, 250, 275, 289, 289, 367, 367, 463, 540, 551, 580], "A": [100, 100, 114, 115, 120, 122, 124, 124, 137, 137, 186, 186, 204, 215, 250, 275, 290, 290, 367, 367, 465, 538, 561, 572]}, "dispersion_cm-1": {"(ζ, 0, 0)": {"ζ = 0": [0, 0, 0, 56, 56, 88, 107, 108, 108, 117, 123, 199, 272, 277, 277, 315, 414, 419, 426, 455, 460, 460, 520, 540], "ζ = 1/8*": [16, 32, 48, 60, 70, 89, 106, 108, 110, 119, 130, 190, 284, 286, 288, 319, 412, 417, 419, 453, 457, 466, 522, 533], "ζ = 1/4*": [40, 56, 65, 83, 92, 93, 105, 106, 113, 126, 151, 176, 277, 313, 316, 342, 405, 407, 419, 444, 447, 476, 518, 523], "ζ = 3/8*": [62, 67, 67, 92, 99, 101, 105, 108, 121, 139, 168, 170, 260, 349, 354, 364, 397, 398, 427, 428, 429, 484, 503, 518], "ζ = 1/2": [66, 68, 73, 92, 101, 101, 106, 108, 123, 147, 171, 175, 251, 371, 376, 385, 390, 394, 403, 414, 436, 486, 497, 513]}, "(ζ, ζ, 0)": {"ζ = 0": [0, 0, 0, 56, 56, 88, 107, 108, 108, 117, 123, 199, 272, 277, 277, 315, 414, 419, 426, 455, 460, 460, 520, 540], "ζ = 1/8*": [25, 34, 70, 72, 73, 94, 103, 105, 122, 122, 132, 185, 259, 264, 312, 326, 408, 416, 427, 447, 447, 478, 527, 532], "ζ = 1/4*": [61, 65, 88, 98, 100, 104, 106, 108, 127, 153, 156, 167, 230, 252, 291, 336, 371, 397, 418, 427, 432, 518, 519, 556], "ζ = 3/8*": [90, 94, 99, 102, 112, 118, 118, 124, 127, 151, 177, 178, 216, 246, 252, 305, 306, 323, 385, 390, 455, 533, 545, 574], "ζ = 1/2": [98, 98, 110, 114, 118, 126, 126, 130, 137, 137, 186, 186, 204, 215, 250, 275, 289, 289, 367, 367, 463, 540, 551, 580]}, "(0, 0, ζ)": {"ζ = 0": [0, 0, 0, 56, 56, 88, 88, 108, 108, 123, 155, 199, 272, 272, 277, 277, 315, 419, 455, 455, 460, 460, 519, 540], "ζ = 1/8*": [7, 7, 15, 56, 56, 88, 88, 108, 108, 120, 157, 199, 272, 272, 277, 277, 315, 419, 455, 455, 460, 460, 520, 540], "ζ = 1/4*": [14, 14, 29, 56, 56, 88, 88, 107, 107, 114, 162, 199, 272, 272, 278, 278, 315, 419, 455, 455, 460, 460, 523, 540], "ζ = 3/8*": [18, 18, 39, 55, 55, 88, 88, 107, 107, 108, 166, 198, 272, 272, 278, 278, 315, 419, 455, 455, 460, 460, 527, 539], "ζ = 1/2": [20, 20, 43, 55, 55, 88, 88, 106, 106, 106, 167, 198, 272, 272, 278, 278, 315, 419, 455, 455, 460, 460, 529, 539]}}, "density_of_states": {"bin_width_cm-1": 40, "percent_of_modes": [1, 8, 25, 9, 7, 1, 6, 6, 5, 6, 10, 4, 5, 6, 1]}, "mean_frequency_cm-1": 254, "mean_frequency_by_element_cm-1": {"Gd": 132, "Bi": 114, "O": 389, "Cl": 113}, "debye_temperature_of_the_mean_frequency_K": 487, "widest_gap_cm-1": 0, "zero_point_energy_meV_per_atom": 47.2, "vibrational_free_energy_meV_per_atom": {"50 K": 47, "100 K": 43, "200 K": 28, "298 K": 4, "600 K": -111, "1000 K": -320}, "vibrational_entropy_J_per_K_mol_atoms": {"50 K": 3.1, "100 K": 9.3, "200 K": 19.8, "298 K": 27.8, "600 K": 43.8, "1000 K": 56.2}, "isochoric_heat_capacity_J_per_K_mol_atoms": {"50 K": 6.1, "100 K": 11.9, "200 K": 18.5, "298 K": 21.4, "600 K": 23.9, "1000 K": 24.6}, "isochoric_specific_heat_at_298_K_J_per_g_K": 0.253, "mean_on_site_force_constant_N_per_m": {"Gd": 194, "Bi": 214, "O": 153, "Cl": 29}, "rms_displacement_along_one_axis_at_298_K_Å": {"Gd": 0.076, "Bi": 0.076, "O": 0.085, "Cl": 0.135}, "rms_displacement_along_one_axis_at_0_K_Å": {"Gd": 0.032, "Bi": 0.03, "O": 0.056, "Cl": 0.066}, "rms_displacement_by_axis_at_298_K_Å": {"Gd": {"c": 0.088, "perpendicular to c": 0.07}, "Bi": {"c": 0.077, "perpendicular to c": 0.075}, "O": {"c": 0.095, "perpendicular to c": 0.08}, "Cl": {"c": 0.137, "perpendicular to c": 0.133}}}, "structure": {"cell": {"a": 3.885, "c": 9.02}, "sites": [["Gd", "1a", 0, 0, 0], ["Bi", "2h", 0.5, 0.5, 0.2787], ["O", "4i", 0, 0.5, 0.157], ["Cl", "1b", 0, 0, 0.5]], "relaxed_in": "r²SCAN", "starting_structure": "a measured one from the Crystallography Open Database"}, "ground_state": {"method": "r²SCAN", "program": "dft", "energy_above_hull_meV_per_atom": 0, "magnetic_order": "antiferromagnetic"}, "notes_on_the_results": {"notes": ["The optical frequencies at Γ are without the shift of the longitudinal modes, which takes none above the highest.", "The zone's boundary is listed only where a wave doubles the cell. The softest mode there has 69% of its kinetic energy on Bi and 23% on Gd, and moves the atoms mostly perpendicular to c.", "The spectrum has no gap wider than 6 cm⁻¹.", "The forces are those of its calculated antiferromagnetic order at 0 K."]}, "run_times": {"this_property": ["r²SCAN single point (16 atoms, 128 k-points, spin-polarised): 34 s on 4 vCPUs (AMD EPYC).", "r²SCAN single point, 32 runs (spin-polarised): from 21 s (16 atoms, 128 k-points) to 98 s (32 atoms, 64 k-points) on 16 vCPUs (AMD EPYC), summing to 28 min.", "PBEsol single point (16 atoms, 36 k-points, spin-polarised): 10 s on 4 vCPUs (AMD EPYC).", "PBEsol relaxation (16 atoms, 36 k-points, spin-polarised, 6 steps): 17 s on 4 vCPUs (AMD EPYC).", "PBEsol relaxation (16 atoms, 147 k-points, spin-polarised, 2 steps): 9 s on 16 vCPUs (AMD EPYC).", "PBEsol single point with band energies (16 atoms, 147 k-points, bands at 49 k-points, spin-polarised): 18 s on 16 vCPUs (AMD EPYC).", "PBEsol single point with band energies (16 atoms, 147 k-points, bands at 4 k-points, spin-polarised): 17 s on 4 vCPUs (AMD EPYC).", "PBEsol DFPT permittivity and Born charges with their ground state (16 atoms, 100 k-points, 240-point k-mesh for the field's response in a reduced basis, spin-polarised): 4.2 min on 16 vCPUs (AMD EPYC).", "phonopy, phonon spectrum and thermal properties from given force constants (8 atoms): 4 s on 4 vCPUs (AMD EPYC).", "phonopy, phonon density of states from given force constants (8 atoms): 3 s on 4 vCPUs (AMD EPYC).", "phonopy, phonon dispersion from given force constants (8 atoms): 3 s on 4 vCPUs (AMD EPYC).", "Together these used 8.8 vCPU-hours."]}}